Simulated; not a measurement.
{"formula": "BaFe2Se3", "space_group": "Pnma", "property": "relaxed structure and ground state", "method": {"name": "MS2", "program": "VASP 6.6.1", "in_general": "The crystal is relaxed with density functional theory in VASP, a plane-wave PAW code, using MS2, a meta-GGA functional, with spin. DFT starts from a learned potential's guess (PET-MAD or PET-OMat) where that lies near the starting structure, and from the starting structure too where the guess goes far. A few collinear magnetic orders are tried wherever a moment survives, and the relaxation keeps the starting symmetry unless such an order lowers it. All this is at 0 K, for perfectly ordered crystals, without zero-point energy, spin–orbit coupling, a Hubbard U or long-range dispersion forces. VASP gives the energies, forces and stresses, and our own optimiser moves the atoms and the cell, with the stress corrected for the finite cutoff. In our tests, runs on one structure settled in states up to 0.17 eV per atom apart, and volumes were up to 8% too small."}, "structure": {"cell": {"a": 12.078, "b": 5.313, "c": 9.319}, "sites": [["Ba", "4c", 0.1848, 0.25, 0.0294], ["Fe", "8d", 0.0096, 0.0009, 0.3455], ["Se", "4c", 0.1169, 0.25, 0.514], ["Se", "4c", 0.3473, 0.25, 0.7395], ["Se", "4c", 0.4088, 0.25, 0.3247]], "relaxed_in": "MS2", "starting_structure": "a measured one from the Crystallography Open Database", "before_relaxation": {"space_group": "Pnma", "cell": {"a": 12, "b": 5.471, "c": 9.216}, "sites": [["Ba", "4c", 0.1841, 0.25, 0.0106], ["Fe", "8d", 0.0053, 0.0007, 0.3546], ["Se", "4c", 0.1273, 0.25, 0.5071], ["Se", "4c", 0.3569, 0.25, 0.7305], ["Se", "4c", 0.3981, 0.25, 0.3174]]}}, "values": {"volume_Å3_per_atom": 24.92, "density_g_per_cm3": 5.4, "formation_energy_eV_per_atom": -0.936, "band_gap_eV": 1.08, "least_direct_gap_eV": 1.18, "magnetic_order": "antiferromagnetic", "net_spin_moment_μB_per_formula_unit": 0.0, "largest_atomic_spin_moment_μB": 3.01}, "measured": ["Measured at 300 K: a = 12.000 Å, b = 5.471 Å and c = 9.216 Å (Caron et al., Physical Review B, 2011; COD 1504313). The relaxed volume is 1.2% smaller. In the measured cell, the relaxed fractional coordinates put every atom within 0.18 Å of its measured place. One Ba atom's 2 nearest Fe in the measured crystal lie at a mean of 4.06 Å, and in the relaxed one the same atoms lie at a mean of 3.86 Å. Either the calculation or the measurement may be at fault, since published coordinates are often much less sure than the cell."], "notes_on_the_results": {"notes": ["Relaxed BaFe₂Se₃: space group Pnma, 24 atoms in the primitive cell, 24.92 Å³ per atom, 5.40 g/cm³", "Neighbours: Ba has 9 Se at 3.32 to 3.86 Å and 2 Fe at 3.86 Å [1 more Se at 4.59 Å]. Fe has 4 Se (2 at 2.40, 1 at 2.41 and 1 at 2.43 Å) and 3 Fe (1 at 2.65, 1 at 2.67 and 1 at 2.89 Å) [FeSe₄ tetrahedron, angles 101 to 114°]. Se1 has 4 Fe (2 at 2.41 and 2 at 2.43 Å) and 2 Ba at 3.58 Å. Se2 has 2 Fe at 2.40 Å (68° apart) and 3 Ba (2 at 3.32 and 1 at 3.34 Å). Se3 has 2 Fe at 2.40 Å (67° apart) and 4 Ba (2 at 3.46, 1 at 3.60 and 1 at 3.86 Å).", "Formation energy: −0.936 eV per atom, from bcc Ba (space group Im-3m), ferromagnetic bcc Fe (space group Im-3m) and trigonal Se (space group P3_121).", "Magnetism: antiferromagnetic, with no net moment. Spins are parallel out to 2.67 Å, and opposed in all of the Fe–Fe pairs at 2.89 Å and in all at 3.92 Å. The spins form alternating (101) layers, 2.3 to 5.1 Å apart. The moments within atomic spheres, whose radii are about 0.4 of each atom's shortest bond and so grow with it, are Fe ±3.01, Se2 ±0.11, Se3 ±0.12 μB.", "This is the lowest state found from 39 collinear starts. On one structure close to the final one, rougher runs with fewer k-points give the states these energies in meV per Fe, by the share of Fe–Fe pairs that are opposed: this order (none at 2.65 Å, all at 2.89 Å and all at 6.30 Å), −279; none at 2.65 Å, all at 2.89 Å and none at 6.30 Å, −277; none at 2.65 Å, all at 2.89 Å and half at 6.30 Å, −273; all at 2.65 Å, none at 2.89 Å and none at 6.30 Å, −190; parallel, 0. The list leaves out further states, from −81 up. In the list, the state at 0 is a metal.", "Band gap (MS2): 1.08 eV, indirect, from Γ to a point near k = (0, 0.33, 0). The least direct gap is 1.18 eV, at a point near k = (0, 0.3, 0). Here k is in the reciprocal axes of the conventional cell."]}, "run_times": {"this_calculation": ["VASP, MS2 single point, 45 runs: from 8.3 min (24 atoms, 54 k-points, light settings) to 3.1 h (24 atoms, 54 k-points, spin-polarised, light settings) on 16 vCPUs, summing to 38 h.", "VASP, MS2 single point (48 atoms, 18 k-points, spin-polarised): 63 min on 32 vCPUs (AMD EPYC).", "The learned potential PET-OMat, finite-difference Hessian to precondition DFT's relaxation, 6 runs: from 10 s (24 atoms) to 14 s (48 atoms) on 4 vCPUs, summing to 72 s.", "VASP, MS2 relaxation, 5 runs (spin-polarised): from 77 min (24 atoms, 24 k-points, 7 steps) to 4.5 h (48 atoms, 15 k-points, 8 steps) on 32 vCPUs (AMD EPYC), summing to 10 h.", "VASP, MS2 relaxation (24 atoms, 40 k-points, 9 steps): 60 min on 16 vCPUs (AMD EPYC).", "VASP, MS2 single point, unfinished (24 atoms, 96 k-points, spin-polarised): 6.0 h on 16 vCPUs (AMD EPYC).", "VASP, MS2 single point with band energies (24 atoms, 36 k-points, bands at 73 k-points, spin-polarised): 98 min on 16 vCPUs (AMD EPYC).", "Together these used 1106 vCPU-hours."]}}